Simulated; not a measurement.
{"material": "Ru(0001) on Li₂O(111) (antifluorite structure)", "family": "metal films on oxides and halides", "design": {"metal": "Ru(0001)", "substrate": "Li2O(111)"}, "interface": "Ru(0001) on Li₂O(111) (antifluorite structure)", "metal_structure": "hcp", "model": "A clean film on a clean face, at 0 K. It is strained to a common cell with at least six of its atoms to a layer, and never to a smaller one or a multiple of that, even where the two lattices match, so it usually meets the face at many different sites. The work of adhesion is the work to part them, or twice the metal's surface energy if that is less. The contact angle follows from it by the Young–Dupré equation.", "method": "r²SCAN+rVV10 with PAW at 450 eV, in the DFT code. The learned potential PET-MAD searched for the face's reconstruction and the film's placing, and DFT relaxed the lowest that it found, with the ceramic's lower half held and the film's outer layers rigid. There is no dipole correction. Each material's crystal and surface energy, and an insulator's band edges, were calculated once beforehand, and aren't among this design's timed runs.", "check_against_measurements": {"summary": "The work of adhesion was compared with published wetting, mostly read at second hand (Harding 1970, Ogino 1973, Li 1992, Gladkikh 2015, and others). Nearly all is of liquid drops, whose works were divided by 0.78, the median ratio of the liquids' measured tensions to the calculated surface energies. On 46 pairs, changes were 0.73 J/m² off, against 0.84 for predicting none, but changes of substrate alone were no better than predicting none, and Fe, Co and Ni on silica came out about 1 J/m² too low. So the least change is supported only for a change of metal. A single contact angle, fitted to all pairs, does better, at 0.60. Pairs that reacted in the laboratory were left out, though some are allowed here, such as Ti on MgO. The angle was not scored, and the height and the barrier are unchecked. Three pairs that were found later, on Y₂O₃ and BaTiO₃, were missed by 0.4 to 0.6 J/m², and leave those figures nearly as they are. Only 16 of the listed crystals were compared, so the rest are unchecked, as are films of Sb, Bi and compounds.", "properties": {"work of adhesion": {"bar": "missed, with an error in a change of 0.73 J/m² where at most 0.45 was allowed, and 73% of signs right where 80% were needed", "least_change_taken_as_resolved": "0.8 J/m²"}}, "failed": {"a work of adhesion's change between two substrates": "an error in a change of 0.68 J/m², against a bar of 0.45 and 0.60 for predicting no change"}}, "work_of_adhesion_J_per_m2": 0.68, "work_to_part_J_per_m2": 0.68, "work_to_part_before_sides_relax_J_per_m2": 0.72, "work_to_part_by_PET_MAD_J_per_m2": 0.5, "given_back_as_sides_relax_J_per_m2": {"film": 0.01, "ceramic": 0.02}, "contact_angle_degrees": 142, "metal_surface_energy_J_per_m2": 3.24, "ceramic_surface_energy_mean_of_both_faces_J_per_m2": 0.76, "first_layer_above_highest_ceramic_atom_angstrom": 2.66, "first_layer_to_nearest_ceramic_atom": {"Ru–Li": {"least_angstrom": 2.78, "mean_angstrom": 2.95, "film_atoms": 13, "film_atoms_near_the_least": 12, "near_means_within_angstrom": 0.35}, "Ru–O": {"least_angstrom": 3.31, "mean_angstrom": 3.56, "film_atoms": 13, "film_atoms_near_the_least": 10, "near_means_within_angstrom": 0.35}}, "in_the_top_angstrom_of_a_cell_of_the_bare_face": "1 Li and 1 O", "area_angstrom2": 81.1, "film_principal_strains": [-0.0043, -0.0043], "angle_as_laid_between_film_shortest_in_plane_bond_and_face_shortest_repeat_degrees": 13.9, "k_mesh": [3, 3, 1], "electron_barrier_with_HSE06_edges_eV": 5.11, "ceramic_HSE06_gap_on_its_mesh_eV": 6.67, "barrier_range_over_the_middle_atoms_eV": 0.15, "barrier_definition": "The bulk's HSE06 conduction edge, lined up on the electrostatic potential at the slab's middle atoms, less the slab's r²SCAN+rVV10 Fermi level. The range is the span of those atoms' line-ups. That span is between single sites of a thin, relaxed slab, and isn't the mean's error. In 173 test designs the innermost atoms alone moved the mean by at most about 0.25 eV.", "bulk_HSE06_and_r2SCAN_edges_seconds_on_16_CPUs": 6, "structure_relaxed_by_PET_MAD": {"cell_angstrom": [[9.677, 0.0, 0.0], [4.839, 8.381, 0.0], [0.0, 0.0, 29.332]], "elements": ["Li", "Li", "Li", "Li", "Li", "Li", "Li", "Li", "Li", "O", "O", "O", "O", "O", "O", "O", "O", "O", "Li", "Li", "Li", "Li", "Li", "Li", "Li", "Li", "Li", "Li", "Li", "Li", "Li", "Li", "Li", "Li", "Li", "Li", "O", "O", "O", "O", "O", "O", "O", "O", "O", "Li", "Li", "Li", "Li", "Li", "Li", "Li", "Li", "Li", "Li", "Li", "Li", "Li", "Li", "Li", "Li", "Li", "Li", "O", "O", "O", "O", "O", "O", "O", "O", "O", "Li", "Li", "Li", "Li", "Li", "Li", "Li", "Li", "Li", "Li", "Li", "Li", "Li", "Li", "Li", "Li", "Li", "Li", "O", "O", "O", "O", "O", "O", "O", "O", "O", "Li", "Li", "Li", "Li", "Li", "Li", "Li", "Li", "Li", "Ru", "Ru", "Ru", "Ru", "Ru", "Ru", "Ru", "Ru", "Ru", "Ru", "Ru", "Ru", "Ru", "Ru", "Ru", "Ru", "Ru", "Ru", "Ru", "Ru", "Ru", "Ru", "Ru", "Ru", "Ru", "Ru", "Ru", "Ru", "Ru", "Ru", "Ru", "Ru", "Ru", "Ru", "Ru", "Ru", "Ru", "Ru", "Ru", "Ru", "Ru", "Ru", "Ru", "Ru", "Ru", "Ru", "Ru", "Ru", "Ru", "Ru", "Ru", "Ru"], "positions_angstrom": [[3.221, 1.859, 5.5], [4.834, 4.652, 5.5], [6.447, 7.446, 5.5], [6.447, 1.859, 5.5], [8.06, 4.652, 5.5], [9.672, 7.446, 5.5], [9.672, 1.859, 5.5], [11.285, 4.652, 5.5], [12.898, 7.446, 5.5], [1.609, 0.928, 6.133], [3.222, 3.721, 6.133], [4.835, 6.515, 6.133], [4.835, 0.928, 6.133], [6.448, 3.721, 6.133], [8.061, 6.515, 6.133], [8.061, 0.928, 6.133], [9.674, 3.721, 6.133], [11.287, 6.515, 6.133], [14.511, 8.378, 6.797], [11.286, 2.791, 6.797], [12.898, 5.585, 6.797], [8.06, 8.378, 6.797], [4.834, 2.791, 6.797], [6.447, 5.585, 6.797], [11.286, 8.378, 6.797], [8.06, 2.791, 6.797], [9.673, 5.585, 6.797], [1.613, 0.929, 8.118], [3.226, 3.723, 8.118], [4.839, 6.516, 8.118], [4.839, 0.929, 8.118], [6.451, 3.723, 8.118], [8.064, 6.516, 8.118], [8.064, 0.929, 8.118], [9.677, 3.723, 8.118], [11.29, 6.516, 8.118], [0.002, 0.0, 8.782], [1.615, 2.794, 8.782], [3.228, 5.588, 8.782], [3.228, 0.0, 8.782], [4.841, 2.794, 8.782], [6.454, 5.588, 8.782], [6.454, 0.0, 8.782], [8.066, 2.794, 8.782], [9.679, 5.588, 8.782], [3.226, 1.862, 9.442], [4.839, 4.656, 9.442], [6.452, 7.45, 9.442], [6.452, 1.862, 9.442], [8.064, 4.656, 9.442], [9.677, 7.45, 9.442], [9.677, 1.862, 9.442], [11.29, 4.656, 9.442], [12.903, 7.45, 9.442], [0.0, 0.0, 10.764], [1.617, 2.794, 10.764], [3.224, 5.587, 10.763], [3.227, -0.003, 10.764], [4.839, 2.792, 10.766], [6.451, 5.584, 10.764], [6.45, 0.001, 10.764], [8.065, 2.794, 10.764], [9.678, 5.586, 10.762], [3.228, 1.862, 11.42], [4.842, 4.657, 11.42], [6.454, 7.448, 11.416], [6.453, 1.861, 11.42], [8.069, 4.654, 11.417], [9.678, 7.448, 11.418], [9.682, 1.861, 11.415], [11.294, 4.657, 11.416], [12.904, 7.45, 11.416], [1.618, 0.93, 12.079], [3.227, 3.73, 12.091], [4.836, 6.518, 12.08], [4.836, 0.928, 12.092], [6.453, 3.721, 12.091], [8.065, 6.508, 12.085], [8.062, 0.935, 12.081], [9.685, 3.726, 12.083], [11.284, 6.519, 12.085], [3.219, 1.862, 13.43], [4.844, 4.668, 13.43], [6.446, 7.446, 13.412], [6.449, 1.855, 13.434], [8.073, 4.643, 13.427], [9.662, 7.444, 13.43], [9.688, 1.852, 13.411], [11.296, 4.664, 13.431], [12.904, 7.459, 13.414], [1.611, 0.928, 14.051], [3.225, 3.739, 14.066], [4.844, 6.526, 14.052], [4.827, 0.924, 14.065], [6.463, 3.721, 14.062], [8.069, 6.507, 14.061], [8.069, 0.923, 14.048], [9.689, 3.721, 14.058], [11.285, 6.518, 14.066], [9.68, -0.006, 14.773], [11.274, 2.81, 14.774], [12.91, 5.623, 14.776], [3.194, -0.008, 14.774], [4.827, 2.811, 14.767], [6.49, 5.591, 14.773], [6.433, -0.032, 14.771], [8.092, 2.759, 14.766], [9.682, 5.579, 14.785], [10.894, 6.558, 17.429], [13.482, 7.197, 17.462], [14.23, 9.788, 17.467], [14.967, 12.35, 17.432], [16.092, 7.837, 17.465], [16.861, 10.404, 17.476], [17.582, 12.964, 17.464], [18.729, 8.5, 17.471], [19.451, 11.059, 17.525], [20.159, 13.626, 17.485], [21.313, 9.161, 17.486], [22.02, 11.732, 17.484], [17.94, 5.918, 17.44], [16.088, 13.428, 19.512], [13.852, 5.694, 19.538], [14.606, 8.272, 19.534], [15.349, 10.852, 19.528], [16.466, 6.34, 19.533], [17.213, 8.909, 19.538], [17.948, 11.491, 19.552], [19.077, 6.977, 19.517], [19.822, 9.553, 19.557], [20.56, 12.147, 19.561], [12.002, 7.623, 19.528], [12.752, 10.212, 19.545], [23.17, 12.793, 19.522], [10.883, 6.553, 21.704], [13.488, 7.198, 21.704], [14.233, 9.776, 21.704], [14.977, 12.355, 21.704], [16.094, 7.842, 21.704], [16.838, 10.421, 21.704], [17.582, 13.0, 21.704], [18.699, 8.487, 21.704], [19.443, 11.066, 21.704], [20.188, 13.644, 21.704], [21.304, 9.132, 21.704], [22.049, 11.71, 21.704], [17.955, 5.908, 21.704], [16.094, 13.43, 23.832], [13.86, 5.694, 23.832], [14.605, 8.272, 23.832], [15.349, 10.851, 23.832], [16.466, 6.338, 23.832], [17.21, 8.917, 23.832], [17.955, 11.496, 23.832], [19.071, 6.983, 23.832], [19.816, 9.562, 23.832], [20.56, 12.14, 23.832], [11.999, 7.628, 23.832], [12.744, 10.206, 23.832], [23.166, 12.785, 23.832]]}, "structure_relaxed_by_DFT": {"cell_angstrom": [[9.677, 0.0, 0.0], [4.839, 8.381, 0.0], [0.0, 0.0, 29.332]], "elements": ["Li", "Li", "Li", "Li", "Li", "Li", "Li", "Li", "Li", "O", "O", "O", "O", "O", "O", "O", "O", "O", "Li", "Li", "Li", "Li", "Li", "Li", "Li", "Li", "Li", "Li", "Li", "Li", "Li", "Li", "Li", "Li", "Li", "Li", "O", "O", "O", "O", "O", "O", "O", "O", "O", "Li", "Li", "Li", "Li", "Li", "Li", "Li", "Li", "Li", "Li", "Li", "Li", "Li", "Li", "Li", "Li", "Li", "Li", "O", "O", "O", "O", "O", "O", "O", "O", "O", "Li", "Li", "Li", "Li", "Li", "Li", "Li", "Li", "Li", "Li", "Li", "Li", "Li", "Li", "Li", "Li", "Li", "Li", "O", "O", "O", "O", "O", "O", "O", "O", "O", "Li", "Li", "Li", "Li", "Li", "Li", "Li", "Li", "Li", "Ru", "Ru", "Ru", "Ru", "Ru", "Ru", "Ru", "Ru", "Ru", "Ru", "Ru", "Ru", "Ru", "Ru", "Ru", "Ru", "Ru", "Ru", "Ru", "Ru", "Ru", "Ru", "Ru", "Ru", "Ru", "Ru", "Ru", "Ru", "Ru", "Ru", "Ru", "Ru", "Ru", "Ru", "Ru", "Ru", "Ru", "Ru", "Ru", "Ru", "Ru", "Ru", "Ru", "Ru", "Ru", "Ru", "Ru", "Ru", "Ru", "Ru", "Ru", "Ru"], "positions_angstrom": [[3.221, 1.859, 5.5], [4.834, 4.652, 5.5], [6.447, 7.446, 5.5], [6.447, 1.859, 5.5], [8.06, 4.652, 5.5], [9.672, 7.446, 5.5], [9.672, 1.859, 5.5], [11.285, 4.652, 5.5], [12.898, 7.446, 5.5], [1.609, 0.928, 6.133], [3.222, 3.721, 6.133], [4.835, 6.515, 6.133], [4.835, 0.928, 6.133], [6.448, 3.721, 6.133], [8.061, 6.515, 6.133], [8.061, 0.928, 6.133], [9.674, 3.721, 6.133], [11.287, 6.515, 6.133], [14.511, 8.378, 6.797], [11.286, 2.791, 6.797], [12.898, 5.585, 6.797], [8.06, 8.378, 6.797], [4.834, 2.791, 6.797], [6.447, 5.585, 6.797], [11.286, 8.378, 6.797], [8.06, 2.791, 6.797], [9.673, 5.585, 6.797], [1.613, 0.929, 8.118], [3.226, 3.723, 8.118], [4.839, 6.516, 8.118], [4.839, 0.929, 8.118], [6.451, 3.723, 8.118], [8.064, 6.516, 8.118], [8.064, 0.929, 8.118], [9.677, 3.723, 8.118], [11.29, 6.516, 8.118], [0.002, 0.0, 8.782], [1.615, 2.794, 8.782], [3.228, 5.588, 8.782], [3.228, 0.0, 8.782], [4.841, 2.794, 8.782], [6.454, 5.588, 8.782], [6.454, 0.0, 8.782], [8.066, 2.794, 8.782], [9.679, 5.588, 8.782], [3.226, 1.862, 9.442], [4.839, 4.656, 9.442], [6.452, 7.45, 9.442], [6.452, 1.862, 9.442], [8.064, 4.656, 9.442], [9.677, 7.45, 9.442], [9.677, 1.862, 9.442], [11.29, 4.656, 9.442], [12.903, 7.45, 9.442], [-0.001, 0.0, 10.762], [1.615, 2.794, 10.763], [3.224, 5.588, 10.763], [3.227, -0.003, 10.763], [4.839, 2.793, 10.764], [6.451, 5.584, 10.763], [6.449, 0.0, 10.763], [8.066, 2.794, 10.763], [9.677, 5.586, 10.763], [3.224, 1.863, 11.436], [4.839, 4.657, 11.436], [6.452, 7.447, 11.436], [6.45, 1.86, 11.436], [8.068, 4.652, 11.439], [9.674, 7.446, 11.44], [9.679, 1.862, 11.436], [11.29, 4.659, 11.44], [12.899, 7.449, 11.437], [1.615, 0.929, 12.077], [3.227, 3.73, 12.085], [4.834, 6.52, 12.078], [4.834, 0.927, 12.084], [6.454, 3.721, 12.085], [8.063, 6.508, 12.084], [8.063, 0.933, 12.079], [9.685, 3.725, 12.084], [11.283, 6.521, 12.086], [3.214, 1.86, 13.429], [4.843, 4.67, 13.43], [6.442, 7.446, 13.423], [6.453, 1.852, 13.431], [8.071, 4.641, 13.437], [9.659, 7.444, 13.438], [9.688, 1.851, 13.424], [11.296, 4.663, 13.439], [12.903, 7.459, 13.427], [1.61, 0.929, 14.072], [3.225, 3.743, 14.076], [4.837, 6.526, 14.072], [4.821, 0.922, 14.072], [6.462, 3.716, 14.068], [8.062, 6.502, 14.089], [8.064, 0.924, 14.07], [9.692, 3.721, 14.09], [11.277, 6.521, 14.096], [9.678, -0.006, 14.767], [11.284, 2.811, 14.764], [12.909, 5.616, 14.763], [3.194, -0.003, 14.76], [4.832, 2.802, 14.714], [6.479, 5.587, 14.754], [6.425, -0.024, 14.755], [8.087, 2.759, 14.751], [9.679, 5.577, 14.778], [10.898, 6.553, 17.388], [13.489, 7.19, 17.43], [14.224, 9.783, 17.436], [14.96, 12.345, 17.395], [16.093, 7.84, 17.434], [16.85, 10.402, 17.445], [17.584, 12.961, 17.429], [18.727, 8.501, 17.436], [19.447, 11.059, 17.485], [20.166, 13.63, 17.456], [21.314, 9.153, 17.453], [22.018, 11.726, 17.45], [17.94, 5.922, 17.404], [16.085, 13.426, 19.468], [13.848, 5.69, 19.494], [14.602, 8.271, 19.49], [15.347, 10.852, 19.484], [16.464, 6.337, 19.489], [17.212, 8.907, 19.494], [17.947, 11.488, 19.505], [19.076, 6.976, 19.472], [19.82, 9.555, 19.509], [20.555, 12.143, 19.513], [11.998, 7.622, 19.483], [12.747, 10.212, 19.499], [23.166, 12.792, 19.478], [10.881, 6.551, 21.625], [13.487, 7.196, 21.625], [14.231, 9.774, 21.625], [14.976, 12.353, 21.625], [16.092, 7.84, 21.625], [16.836, 10.419, 21.625], [17.581, 12.998, 21.625], [18.698, 8.485, 21.625], [19.442, 11.064, 21.625], [20.186, 13.642, 21.625], [21.303, 9.13, 21.625], [22.047, 11.708, 21.625], [17.953, 5.906, 21.625], [16.092, 13.427, 23.753], [13.859, 5.691, 23.753], [14.603, 8.27, 23.753], [15.348, 10.849, 23.753], [16.464, 6.336, 23.753], [17.209, 8.915, 23.753], [17.953, 11.493, 23.753], [19.07, 6.981, 23.753], [19.814, 9.559, 23.753], [20.559, 12.138, 23.753], [11.998, 7.625, 23.753], [12.742, 10.204, 23.753], [23.164, 12.783, 23.753]]}, "run_times": ["search of a film's placings with PET-MAD (160 atoms): 73 s on 16 vCPUs (Intel Xeon).", "r²SCAN+rVV10 relaxation of a slab, 5 runs (52 to 160 atoms): 42 to 243 s each on 16 vCPUs (AMD EPYC).", "r²SCAN+rVV10 levels of a slab (160 atoms): 78 s on 16 vCPUs (AMD EPYC)."]}